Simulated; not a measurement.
{"formula": "YPd6P4", "space_group": "P-6m2", "property": "relaxed structure and formation energy", "method": {"name": "r²SCAN", "program": "dft", "known_error": "On compounds other than oxides and halides in our tests, it missed measured formation enthalpies by 0.06 eV per atom and volumes by 1.6% on average. Its competing phases and elements may have used any of our builds. Put on one zero, their energies agreed within 0.13 meV per atom in nine of ten, but about one magnetic run in fifty ended in another state."}, "notes": ["A learned potential took the relaxation's first steps, and DFT finished it. No distortion of lower symmetry was looked for, except any that an order of spins or orbitals brings, so the crystal may be unstable against one.", "The hull is built from a list of measured and predicted phases of these elements, in the same method. Most of those were relaxed by a learned potential and then loosely by DFT, which in a few left the potential's cell as it was.", "In our tests the cohesive energies of 22 transition metals missed by 0.4 eV per atom on average, and a compound carries its elements' errors in proportion.", "The states at the Fermi level are averaged over about 0.1 eV.", "A label such as Pd1 counts that element's sites, in the structure's order.", "The formation energy is relative to hcp Y (ferromagnetic in r²SCAN, unlike the real metal; the moments lower that metal by about 40 meV per Y atom), fcc Pd (ferromagnetic in r²SCAN, unlike the real metal; the moments lower that metal by about 10 meV per Pd atom) and black P (measured enthalpies usually start from red P or else from white P, which lies higher).", "Our list of phases has no other structure of this formula, so none was compared."], "caution": "Some of these results are doubtful; see the notes after them.", "structure": {"cell": {"a": 7.157, "c": 3.839}, "sites": [["Y", "1a", 0, 0, 0], ["Pd", "3j", 0.5353, 0.4647, 0], ["Pd", "3k", 0.1948, 0.8052, 0.5], ["P", "1c", "1/3", "2/3", 0], ["P", "3k", 0.8157, 0.1843, 0.5]], "relaxed_in": "r²SCAN", "before_relaxation": {"source": "a calculated one from the Alexandria database", "space_group": "P-6m2", "cell": {"a": 7.181, "c": 3.876}, "sites": [["Y", "1a", 0, 0, 0], ["Pd", "3j", 0.5345, 0.4655, 0], ["Pd", "3k", 0.1949, 0.8051, 0.5], ["P", "1c", "1/3", "2/3", 0], ["P", "3k", 0.8145, 0.1855, 0.5]]}}, "values": {"formation_energy_eV_per_atom": -0.663, "energy_above_hull_meV_per_atom": 103, "cohesive_energy_eV_per_atom": 4.5, "band_gap_eV": 0.0, "states_at_fermi_level_per_eV_per_atom": 0.36, "unenhanced_sommerfeld_coefficient_mJ_per_K2_per_mol_of_atoms": 0.85, "density_g_per_cm3": 8.3, "volume_Å3_per_atom": 15.48, "magnetic_order": "none", "dimensions_of_bonding": 3, "is_polar": false, "nearest_neighbours_Å": {"Pd–P": 2.35, "Y–P": 2.98}, "neighbours": {"Y": "6 P at 2.98 Å and 6 Pd at 3.09 Å [YP₆ trigonal prism]", "Pd1": "5 P (1 at 2.50 and 4 at 2.60 Å) and 6 Pd (2 at 2.82 and 4 at 2.93 Å)", "Pd2": "4 P (2 at 2.35 and 2 at 2.58 Å), 6 Pd (4 at 2.93 and 2 at 2.97 Å) and 2 Y at 3.09 Å [PdP₄ tetrahedron, angles 96 to 114°]", "P1": "9 Pd (3 at 2.50 and 6 at 2.58 Å)", "P2": "6 Pd (2 at 2.35 and 4 at 2.60 Å) and 2 Y at 2.98 Å"}, "shortest_distances_of_other_pairs_Å": {"Y–Y": 3.84}, "lowest_mixture_of_other_formulas": [{"formula": "YPd4P2", "space_group": "Pnma", "share_of_atoms": 0.636, "formation_energy_eV_per_atom": -0.917, "structure_is_by_analogy": true}, {"formula": "PdP2", "space_group": "C2/c", "share_of_atoms": 0.218, "formation_energy_eV_per_atom": -0.497, "structure_is_from": "the Materials Project"}, {"formula": "Pd3P", "space_group": "Pnma", "share_of_atoms": 0.145, "formation_energy_eV_per_atom": -0.509, "structure_is_from": "the Materials Project"}], "energy_above_that_mixture_meV_per_atom": 103}, "notes_on_the_results": {"notes": ["In a separate calculation of its elastic constants at 0 K, a strain lowered the structure's energy, so it came out mechanically unstable. These values are for it undistorted.", "Through its 6 P, Y shares faces with 2 Y, edges with 12 Pd, and corners with 12 Pd. Through its 5 P, Pd1 shares edges with 2 Y and 8 Pd, and corners with 4 Y and 12 Pd (Pd–P–Pd 120 to 133°). Through its 4 P, Pd2 shares edges with 2 Y and 6 Pd, and corners with 14 Pd (Pd–P–Pd 96 to 141°).", "No lower state came from starting with parallel spins."]}, "run_times": {"relaxation_and_ground_state": ["The learned potential PET-MAD, first guess at the structure, which DFT may not use (11 atoms): 16 s on 4 vCPUs (Intel Xeon).", "r²SCAN single point, 5 runs (11 atoms): from 10 s (225 k-points, light settings) to 19 s (637 k-points) on 4 vCPUs (AMD EPYC), summing to 76 s.", "r²SCAN relaxation (11 atoms, 250 k-points, 6 steps): 19 s on 4 vCPUs (AMD EPYC).", "r²SCAN single point with band energies (11 atoms, 360 k-points, bands at 128 k-points): 11 s on 16 vCPUs (AMD EPYC).", "Together these used 10 vCPU-minutes."]}}